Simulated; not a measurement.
{"formula": "LaMg6Ag6", "space_group": "Immm", "property": "relaxed structure and formation energy", "method": {"name": "r²SCAN", "program": "dft", "known_error": "On alloys and other crystals with few anions or none in our tests, it missed measured formation enthalpies by 0.05 eV per atom and volumes by 1.5% on average. Its competing phases and elements may have used any of our builds. Put on one zero, their energies agreed within 0.13 meV per atom in nine of ten, but about one magnetic run in fifty ended in another state."}, "notes": ["A learned potential took the relaxation's first steps, and DFT finished it. No distortion of lower symmetry was looked for, except any that an order of spins or orbitals brings, so the crystal may be unstable against one.", "The hull is built from a list of measured and predicted phases of these elements, in the same method. Most of those were relaxed by a learned potential and then loosely by DFT, which in a few left the potential's cell as it was.", "In our tests the cohesive energies of 22 transition metals missed by 0.4 eV per atom on average, and a compound carries its elements' errors in proportion.", "The states at the Fermi level are averaged over about 0.1 eV.", "A label such as Mg1 counts that element's sites, in the structure's order.", "The formation energy is relative to double hcp La, hcp Mg and fcc Ag.", "Our list of phases has no other structure of this formula, so none was compared."], "values": {"formation_energy_eV_per_atom": -0.18, "energy_above_hull_meV_per_atom": 48, "cohesive_energy_eV_per_atom": 2.6, "band_gap_eV": 0.0, "states_at_fermi_level_per_eV_per_atom": 0.52, "unenhanced_sommerfeld_coefficient_mJ_per_K2_per_mol_of_atoms": 1.23, "density_g_per_cm3": 5.82, "volume_Å3_per_atom": 20.44, "magnetic_order": "none", "dimensions_of_bonding": 3, "is_polar": false, "nearest_neighbours_Å": {"Ag–Ag": 2.77, "Mg–Ag": 2.82, "Mg–Mg": 2.98, "La–Mg": 3.32}, "neighbours": {"La": "8 Mg (2 at 3.32, 4 at 3.41 and 2 at 3.49 Å) and 12 Ag (4 at 3.50 and 8 at 3.73 Å)", "Mg1": "7 Mg (1 at 2.98, 2 at 3.35 and 4 at 3.49 Å), 6 Ag (4 at 2.99 and 2 at 3.01 Å) and 1 La at 3.32 Å", "Mg2": "6 Ag (4 at 2.95 and 2 at 3.06 Å), 7 Mg (1 at 3.00, 2 at 3.15 and 4 at 3.49 Å) and 1 La at 3.49 Å", "Mg3": "6 Ag (4 at 2.82 and 2 at 2.92 Å), 4 Mg (2 at 3.15 and 2 at 3.35 Å) and 2 La at 3.41 Å [distorted icosahedron]", "Ag1": "4 Ag at 2.86 Å, 6 Mg (2 at 2.92, 2 at 3.01 and 2 at 3.06 Å) and 2 La at 3.50 Å [distorted icosahedron]", "Ag2": "4 Ag (2 at 2.77 and 2 at 2.86 Å), 6 Mg (2 at 2.82, 2 at 2.95 and 2 at 2.99 Å) and 2 La at 3.73 Å [icosahedron]"}, "lowest_mixture_of_other_formulas": [{"formula": "MgAg", "space_group": "Pm-3m", "share_of_atoms": 0.462, "formation_energy_eV_per_atom": -0.211, "structure_is_from": "the Materials Project"}, {"formula": "LaMg4Ag2", "space_group": "P4_2/mnm", "share_of_atoms": 0.269, "formation_energy_eV_per_atom": -0.213, "structure_is_from": "Alexandria"}, {"formula": "LaMg2Ag4", "space_group": "I4/mmm", "share_of_atoms": 0.269, "formation_energy_eV_per_atom": -0.273, "structure_is_from": "OQMD"}], "energy_above_that_mixture_meV_per_atom": 48}, "structure": {"cell": {"a": 5.54, "b": 9.617, "c": 9.974}, "sites": [["La", "2a", 0, 0, 0], ["Mg", "4g", 0, 0.345, 0], ["Mg", "4i", 0, 0, 0.3495], ["Mg", "4j", 0.5, 0, 0.1995], ["Ag", "4h", 0, 0.2774, 0.5], ["Ag", "8k", 0.25, 0.25, 0.25]], "relaxed_in": "r²SCAN", "before_relaxation": {"source": "a calculated one from the Alexandria database", "space_group": "Immm", "cell": {"a": 5.654, "b": 9.606, "c": 10}, "sites": [["La", "2a", 0, 0, 0], ["Mg", "4g", 0, 0.3434, 0], ["Mg", "4i", 0, 0, 0.3478], ["Mg", "4j", 0.5, 0, 0.1972], ["Ag", "4h", 0, 0.2763, 0.5], ["Ag", "8k", 0.25, 0.25, 0.25]]}}, "notes_on_the_results": {"notes": ["No lower state came from starting with parallel or opposed spins."]}, "run_times": {"relaxation_and_ground_state": ["The learned potential PET-MAD, first guess at the structure, which DFT may not use (13 atoms): 12 s on 4 vCPUs (AMD EPYC).", "r²SCAN single point, 4 runs (13 atoms): from 18 s (144 k-points, light settings) to 41 s (32 k-points, spin-polarised) on 4 vCPUs (Intel Xeon), summing to 98 s.", "r²SCAN single point, 7 runs: from 9 s (13 atoms, 144 k-points, spin-polarised, light settings) to 65 s (26 atoms, 72 k-points, spin-polarised, light settings) on 16 vCPUs (Intel Xeon), summing to 3.1 min.", "r²SCAN relaxation (13 atoms, 160 k-points, 5 steps): 11 s on 16 vCPUs (Intel Xeon).", "r²SCAN single point with band energies (13 atoms, 160 k-points, bands at 136 k-points): 13 s on 16 vCPUs (Intel Xeon).", "Together these used 64 vCPU-minutes."]}}